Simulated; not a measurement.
{"formula": "Mg14FeCrO16", "space_group": "Pmmm", "property": "relaxed structure and formation energy", "method": {"name": "r²SCAN+U (U = 2.5 eV on Fe and 1 eV on Cr)", "program": "dft", "known_error": "On oxides and halides with a U in our tests, it missed measured formation enthalpies by 0.03 eV per atom and volumes by 1% on average. Its competing phases and elements may have used any of our builds. Put on one zero, their energies agreed within 0.13 meV per atom in nine of ten, but about one magnetic run in fifty ended in another state."}, "notes": ["A learned potential took the relaxation's first steps, and DFT finished it. No distortion of lower symmetry was looked for, except any that an order of spins or orbitals brings, so the crystal may be unstable against one.", "The hull is built from a list of measured and predicted phases of these elements, in the same method. Most of those were relaxed by a learned potential and then loosely by DFT, which in a few left the potential's cell as it was.", "The energies of the metals with a U, and of O₂, F₂ and Cl₂, each have a shift that is fitted to measured formation enthalpies.", "A label such as Mg1 counts that element's sites, in the structure's order.", "The formation energy is relative to hcp Mg, Fe's fitted energy, Cr's fitted energy and O₂'s fitted energy.", "In our tests on oxides, the gap in r²SCAN with a U missed measured ones by 0.5 eV on average, and was about as often too wide as too narrow.", "r²SCAN+U can choose the wrong magnetic order, or give one to a crystal that really has none."], "caution": "Some of these results are doubtful; see the notes after them.", "structure": {"cell": {"a": 4.196, "b": 8.417, "c": 8.572}, "sites": [["Mg", "1a", 0, 0, 0], ["Mg", "1e", 0, 0.5, 0], ["Mg", "2o", 0.5, 0.2503, 0], ["Mg", "2p", 0.5, 0.2521, 0.5], ["Mg", "2s", 0.5, 0, 0.2469], ["Mg", "2t", 0.5, 0.5, 0.2457], ["Mg", "4u", 0, 0.2511, 0.2476], ["Fe", "1c", 0, 0, 0.5], ["Cr", "1g", 0, 0.5, 0.5], ["O", "1b", 0.5, 0, 0], ["O", "1d", 0.5, 0, 0.5], ["O", "1f", 0.5, 0.5, 0], ["O", "1h", 0.5, 0.5, 0.5], ["O", "2m", 0, 0.2474, 0], ["O", "2n", 0, 0.2562, 0.5], ["O", "2q", 0, 0, 0.2452], ["O", "2r", 0, 0.5, 0.2346], ["O", "4v", 0.5, 0.2495, 0.2515]], "relaxed_in": "r²SCAN+U (U = 2.5 eV on Fe and 1 eV on Cr)", "before_relaxation": {"source": "a calculated one from the Materials Project", "space_group": "Pmmm", "cell": {"a": 4.256, "b": 8.52, "c": 8.665}, "sites": [["Mg", "1a", 0, 0, 0], ["Mg", "1e", 0, 0.5, 0], ["Mg", "2o", 0.5, 0.2504, 0], ["Mg", "2p", 0.5, 0.2517, 0.5], ["Mg", "2s", 0.5, 0, 0.2473], ["Mg", "2t", 0.5, 0.5, 0.2463], ["Mg", "4u", 0, 0.2506, 0.248], ["Fe", "1c", 0, 0, 0.5], ["Cr", "1g", 0, 0.5, 0.5], ["O", "1b", 0.5, 0, 0], ["O", "1d", 0.5, 0, 0.5], ["O", "1f", 0.5, 0.5, 0], ["O", "1h", 0.5, 0.5, 0.5], ["O", "2m", 0, 0.2476, 0], ["O", "2n", 0, 0.2549, 0.5], ["O", "2q", 0, 0, 0.2454], ["O", "2r", 0, 0.5, 0.2358], ["O", "4v", 0.5, 0.2495, 0.2516]]}}, "values": {"formation_energy_eV_per_atom": -2.845, "energy_above_hull_meV_per_atom": 58, "band_gap_eV": 1.29, "density_g_per_cm3": 3.86, "volume_Å3_per_atom": 9.46, "magnetic_order": "antiferromagnetic", "kind_of_order_is_decided_in_this_method": true, "net_moment_μB_per_formula_unit": 0.0, "dimensions_of_bonding": 3, "is_polar": false, "nearest_neighbours_Å": {"Mg–O": 2.01, "Cr–O": 2.05, "Fe–O": 2.1}, "neighbours": {"Mg1 and Mg2": "6 O at 2.01 to 2.13 Å [MgO₆ octahedron]", "Mg3, Mg4, Mg5, Mg6 and Mg7": "6 O at 2.09 to 2.18 Å [MgO₆ octahedron]", "Fe": "6 O (2 at 2.10, 2 at 2.16 and 2 at 2.18 Å) [FeO₆ octahedron]", "Cr": "6 O (2 at 2.05, 2 at 2.10 and 2 at 2.28 Å) [CrO₆ octahedron, uneven bonds]", "O1, O3, O5 and O9": "6 Mg at 2.08 to 2.16 Å", "O2": "2 Fe at 2.10 Å and 4 Mg (2 at 2.12 and 2 at 2.17 Å)", "O4": "4 Mg (2 at 2.09 and 2 at 2.18 Å) and 2 Cr at 2.10 Å", "O6": "1 Cr at 2.05 Å, 4 Mg (2 at 2.10 and 2 at 2.16 Å) and 1 Fe at 2.16 Å", "O7": "5 Mg (3 at 2.10 and 2 at 2.11 Å) and 1 Fe at 2.18 Å", "O8": "5 Mg (1 at 2.01 and 4 at 2.10 Å) and 1 Cr at 2.28 Å"}, "shortest_distances_of_other_pairs_Å": {"Mg–Cr": 2.96, "Mg–Mg": 2.96, "Mg–Fe": 2.98}, "lowest_mixture_of_other_formulas": [{"formula": "MgO", "space_group": "Fm-3m", "share_of_atoms": 0.875, "formation_energy_eV_per_atom": -3.047, "structure_is_from": "the Materials Project"}, {"formula": "FeCr2O4", "space_group": "I4_1/amd", "share_of_atoms": 0.109, "formation_energy_eV_per_atom": -2.165}, {"formula": "Fe", "share_of_atoms": 0.016}], "energy_above_that_mixture_meV_per_atom": 58}, "notes_on_the_results": {"notes": ["Through its 6 O, each Mg shares edges with 8 to 12 Mg, 0 to 2 Fe and 0 to 2 Cr, and corners with 4 to 6 Mg (Mg–O–Mg 174 to 180°), 0 to 2 Fe and 0 to 2 Cr. Through its 6 O, Fe shares edges with 12 Mg, and corners with 2 Mg, 2 Fe (Fe–O–Fe 180°) and 2 Cr. Through its 6 O, Cr shares edges with 12 Mg, and corners with 2 Mg, 2 Fe and 2 Cr (Cr–O–Cr 180°).", "Another structure of this formula, one from the Materials Project in space group P4/mmm, lies 7 meV per atom above the crystal.", "The lowest calculated mixture of competing phases rests on the fitted energy of Fe, with which that metal's compounds are usually off by 0.1 eV for each of its atoms, and seldom by over 0.3. Alloys and other metal-rich compounds of Fe are left out in r²SCAN+U, and one of them might lower the mixture.", "Occupations of the d shells' natural orbitals, out of 1 for each spin, with U = 1 eV on Cr and 2.5 eV on Fe: Fe, majority 1.00 × 3, 0.99 × 2 and minority 0.99, 0.14, 0.09, 0.04 × 2; Cr, majority 1.00, 0.99 × 2, 0.98, 0.24 and minority 0.16, 0.11, 0.07, 0.06 × 2.", "The electrons with a U may settle in several states, and this is the lowest that a search found in this cell.", "Whether the band gap is direct is left open, since the calculated cell, of 64 atoms, is nearly 32 copies of a smaller one, whose bands it folds together."]}, "run_times": {"relaxation_and_ground_state": ["The learned potential PET-OMat, first guess at the structure, which DFT may not use (32 atoms): 9 s on 4 vCPUs (AMD EPYC).", "r²SCAN+U single point, 5 runs (spin-polarised): from 8 s (32 atoms, 32 k-points) to 44 s (64 atoms, 90 k-points) on 16 vCPUs (AMD EPYC), summing to 1.7 min.", "r²SCAN+U single point, 4 runs (spin-polarised): from 23 s (32 atoms, 32 k-points) to 98 s (32 atoms, 126 k-points) on 4 vCPUs, summing to 3.4 min.", "r²SCAN+U search for the lowest filling of the orbitals, 2 runs (spin-polarised, light settings): 26 s (64 atoms, 6 k-points) and 95 s (32 atoms, 8 k-points) on 4 vCPUs (AMD EPYC).", "r²SCAN+U relaxation (32 atoms, 72 k-points, spin-polarised, 6 steps): 5 s on one H100 GPU.", "r²SCAN+U relaxation (64 atoms, 90 k-points, spin-polarised, 8 steps): 2.6 min on 16 vCPUs (AMD EPYC).", "r²SCAN+U single point, 16 runs (spin-polarised, light settings): from 13 s (32 atoms, 72 k-points) to 41 s (128 atoms, 18 k-points) on 16 vCPUs, summing to 6.0 min.", "r²SCAN+U single point with band energies (64 atoms, 90 k-points, bands at 47 k-points, spin-polarised): 5 s on one H100 GPU.", "r²SCAN+U single point with band energies (64 atoms, 90 k-points, bands at 36 k-points, spin-polarised): 65 s on 16 vCPUs (AMD EPYC).", "Together these used 3.4 vCPU-hours and 10 s of an H100."]}}